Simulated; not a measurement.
{"formula": "(O2)SnF5", "space_group": "C2", "property": "relaxed structure and formation energy", "method": {"name": "r²SCAN+rVV10", "program": "dft", "known_error": "On crystals of molecules or chains in our tests, it missed measured formation enthalpies by 0.07 eV per atom and volumes by 3% on average; but in 131 F-rich crystals, r²SCAN+rVV10, mostly without a U, made every volume smaller than the measured one, by 6% on average. Its competing phases and elements may have used any of our builds. Put on one zero, their energies agreed within 0.13 meV per atom in nine of ten, but about one magnetic run in fifty ended in another state."}, "notes": ["The values with spin–orbit coupling rest on a further run, with no atom moved and the spins started along c. All the others leave it out.", "The hull is built from a list of measured and predicted phases of these elements, in the same method. Most of those were relaxed by a learned potential and then loosely by DFT, which in a few left the potential's cell as it was.", "A label such as O1 counts that element's sites, in the structure's order.", "The formation energy is relative to grey Sn, O₂ molecules and F₂ molecules.", "Our list of phases has no other structure of this formula, so none was compared.", "Where the moments lie on non-metals, the gap in r²SCAN+rVV10 can be far narrower than a hybrid functional's.", "r²SCAN+rVV10 can choose the wrong magnetic order, or give one to a crystal that really has none."], "caution": "Some of these results are doubtful; see the notes after them.", "values": {"formation_energy_eV_per_atom": -1.726, "energy_above_hull_meV_per_atom": 0, "cohesive_energy_eV_per_atom": 3.43, "band_gap_eV": 1.18, "gap_is_direct": false, "least_direct_gap_eV": 1.21, "density_g_per_cm3": 3.77, "volume_Å3_per_atom": 13.51, "magnetic_order": "ferromagnetic", "kind_of_order_is_decided_in_this_method": false, "net_moment_μB_per_formula_unit": 1.0, "formation_energy_with_spin_orbit_eV_per_atom": -1.723, "band_gap_with_spin_orbit_eV": 1.18, "dimensions_of_bonding": 1, "is_polar": true, "nearest_neighbours_Å": {"O–O": 1.14, "Sn–F": 1.92}, "neighbours": {"Sn": "6 F at 1.92 to 2.05 Å [SnF₆ octahedron]", "O1": "1 O at 1.14 Å", "O2": "1 O at 1.14 Å", "F1": "2 Sn at 2.04 and 2.05 Å (180° apart)", "F2": "1 Sn at 1.97 Å", "F3": "1 Sn at 1.92 Å"}, "lowest_mixture_of_other_formulas": [{"formula": "SnF4", "space_group": "I4/mmm", "share_of_atoms": 0.625, "formation_energy_eV_per_atom": -2.673, "structure_is_from": "the Materials Project"}, {"formula": "OF", "space_group": "C2", "share_of_atoms": 0.25, "formation_energy_eV_per_atom": -0.121, "structure_is_from": "Alexandria"}, {"formula": "O2", "space_group": "C2/m", "share_of_atoms": 0.125, "formation_energy_eV_per_atom": -0.068, "structure_is_from": "the Materials Project"}], "energy_above_that_mixture_meV_per_atom": -17}, "structure": {"cell": {"a": 9.008, "b": 4.094, "c": 6.628, "beta": 117.82}, "sites": [["Sn", "2a", 0, 0, 0], ["O", "2b", 0, 0.5297, 0.5], ["O", "2b", 0, 0.8076, 0.5], ["F", "2a", 0, 0.4984, 0], ["F", "4c", 0.1397, -0.0063, 0.843], ["F", "4c", 0.1917, 0.9956, 0.2969]], "relaxed_in": "r²SCAN+rVV10", "before_relaxation": {"source": "a calculated one from the Alexandria database", "space_group": "C2", "cell": {"a": 10.349, "b": 4.182, "c": 7.069, "beta": 123.92}, "sites": [["Sn", "2a", 0, 0, 0], ["O", "2b", 0, 0.5344, 0.5], ["O", "2b", 0, 0.8157, 0.5], ["F", "2a", 0, 0.4992, 0], ["F", "4c", 0.1092, 0.0015, 0.8364], ["F", "4c", 0.1989, 0.9961, 0.2918]]}}, "notes_on_the_results": {"notes": ["DFT reaches this structure both by itself and after a learned potential has taken the relaxation's first steps. No distortion of lower symmetry was looked for, except any that an order of spins or orbitals brings, so the crystal may be unstable against one.", "Another state ties with parallel spins, which are shown by convention.", "The lowest orders that were compared lie within 1 meV per magnetic atom of each other, so in this method the crystal would order only below about 10 K, if at all, unless other pairs of spins couple more strongly.", "Through its 6 F, Sn shares corners with 2 Sn (Sn–F–Sn 180°). That count leaves out O.", "The strongest bonds, judged by their lengths, form chains and separate O₂ groups, and the shortest contact between those is O–F at 2.16 Å.", "The magnetic order is undecided, since the lowest states are too close to rank with confidence.", "The band gap is indirect, from a point near k = (0.51, 0, 0.13) to a point near k = (1, 0.22, 0). Both edges of the gap belong to the majority spin. The least direct gap within one spin lies at a point near k = (0.57, 0.02, 0.11). Here k is in the reciprocal axes of the conventional cell."]}, "run_times": {"relaxation_and_ground_state": ["The learned potential PET-MAD, first guess at the structure, which DFT may not use (8 atoms): 12 s on 4 vCPUs (Intel Xeon).", "r²SCAN+rVV10 single point, 9 runs: from 6 s (8 atoms, 100 k-points, spin-polarised, light settings) to 13 s (16 atoms, 50 k-points, spin-polarised, light settings) on 4 vCPUs (AMD EPYC), summing to 77 s.", "r²SCAN+rVV10 single point, 9 runs (spin-polarised, light settings): from 6 s (8 atoms, 256 k-points) to 13 s (16 atoms, 128 k-points) on 16 vCPUs (AMD EPYC), summing to 78 s.", "r²SCAN+rVV10 relaxation, 8 runs (spin-polarised): from 6 s (8 atoms, 60 k-points, 2 steps) to 20 s (16 atoms, 192 k-points, 2 steps) on 16 vCPUs (AMD EPYC), summing to 1.8 min.", "r²SCAN+rVV10 single point with band energies, 2 runs (8 atoms, 384 k-points, spin-polarised): 11 s (bands at 25 k-points) and 16 s (bands at 160 k-points) on 16 vCPUs (AMD EPYC).", "r²SCAN+rVV10 single point with band energies (8 atoms, 60 k-points, bands at 20 k-points, spin-polarised): 10 s on 4 vCPUs (AMD EPYC).", "r²SCAN+rVV10+SOC single point with band energies (8 atoms, 60 k-points, bands at 20 k-points): 26 s on 16 vCPUs (AMD EPYC).", "Together these used 70 vCPU-minutes."]}}